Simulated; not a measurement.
{"formula": "Sc2PtS", "space_group": "Cmcm", "property": "relaxed structure and formation energy", "method": {"name": "r²SCAN", "program": "dft", "known_error": "On compounds other than oxides and halides in our tests, it missed measured formation enthalpies by 0.06 eV per atom and volumes by 1.6% on average. Its competing phases and elements may have used any of our builds. Put on one zero, their energies agreed within 0.13 meV per atom in nine of ten, but about one magnetic run in fifty ended in another state."}, "notes": ["A learned potential took the relaxation's first steps, and DFT finished it. No distortion of lower symmetry was looked for, except any that an order of spins or orbitals brings, so the crystal may be unstable against one.", "The values with spin–orbit coupling rest on a further run, with no atom moved. All the others leave it out.", "The hull is built from a list of measured and predicted phases of these elements, in the same method. Most of those were relaxed by a learned potential and then loosely by DFT, which in a few left the potential's cell as it was.", "In our tests the cohesive energies of 22 transition metals missed by 0.4 eV per atom on average, and a compound carries its elements' errors in proportion.", "The states at the Fermi level are averaged over about 0.1 eV.", "A label such as Sc1 counts that element's sites, in the structure's order.", "The formation energy is relative to hcp Sc (ferromagnetic in r²SCAN, unlike the real metal; the moments lower that metal by about 40 meV per Sc atom), fcc Pt and orthorhombic S₈.", "Our list of phases has no other structure of this formula, so none was compared."], "structure": {"cell": {"a": 3.615, "b": 21.162, "c": 3.862}, "sites": [["Sc", "4c", 0, 0.069, 0.25], ["Sc", "4c", 0, 0.3181, 0.25], ["Pt", "4c", 0, 0.4499, 0.25], ["S", "4c", 0, 0.1933, 0.25]], "relaxed_in": "r²SCAN", "before_relaxation": {"source": "a calculated one from the Alexandria database", "space_group": "Cmcm", "cell": {"a": 3.634, "b": 21.227, "c": 3.865}, "sites": [["Sc", "4c", 0, 0.0698, 0.25], ["Sc", "4c", 0, 0.3165, 0.25], ["Pt", "4c", 0, 0.45, 0.25], ["S", "4c", 0, 0.1931, 0.25]]}}, "values": {"formation_energy_eV_per_atom": -1.693, "energy_above_hull_meV_per_atom": 28, "cohesive_energy_eV_per_atom": 5.87, "band_gap_eV": 0.0, "states_at_fermi_level_per_eV_per_atom": 0.51, "unenhanced_sommerfeld_coefficient_mJ_per_K2_per_mol_of_atoms": 1.19, "density_g_per_cm3": 7.13, "volume_Å3_per_atom": 18.47, "magnetic_order": "none", "formation_energy_with_spin_orbit_eV_per_atom": -1.687, "band_gap_with_spin_orbit_eV": 0.0, "states_at_fermi_level_with_spin_orbit_per_eV_per_atom": 0.48, "dimensions_of_bonding": 3, "is_polar": false, "nearest_neighbours_Å": {"Sc–S": 2.63, "Sc–Pt": 2.67}, "neighbours": {"Sc1": "1 S at 2.63 Å, 6 Pt (4 at 2.67 and 2 at 3.10 Å) and 8 Sc (2 at 3.50, 4 at 3.56 and 2 at 3.61 Å)", "Sc2": "5 S (1 at 2.64 and 4 at 2.66 Å), 1 Pt at 2.79 Å and 6 Sc (4 at 3.56 and 2 at 3.61 Å)", "Pt": "7 Sc (4 at 2.67, 1 at 2.79 and 2 at 3.10 Å) and 2 Pt at 2.87 Å", "S": "6 Sc (1 at 2.63, 1 at 2.64 and 4 at 2.66 Å) [SSc₆ octahedron, angles 85 to 95°]"}, "lowest_mixture_of_other_formulas": [{"formula": "ScPt", "space_group": "Cmcm", "share_of_atoms": 0.5, "formation_energy_eV_per_atom": -1.32, "structure_is_from": "OQMD"}, {"formula": "ScS", "space_group": "P6_3/mmc", "share_of_atoms": 0.5, "formation_energy_eV_per_atom": -2.123, "structure_is_by_analogy": true}], "energy_above_that_mixture_meV_per_atom": 28}, "notes_on_the_results": {"notes": ["Through its 1 S, Sc1 shares corners with 5 Sc (Sc–S–Sc 85 to 180°). Through its 5 S, Sc2 shares edges with 8 Sc, and corners with 9 Sc (Sc–S–Sc 85 to 180°). That count leaves out Pt.", "The ScPt in the mixture lies 15 meV per atom below a measured form, which is in space group Pm-3m (COD 1523662).", "No lower state came from starting with parallel spins."]}, "run_times": {"relaxation_and_ground_state": ["The learned potential PET-MAD, first guess at the structure, which DFT may not use (8 atoms): 11 s on 4 vCPUs (Intel Xeon).", "r²SCAN single point, 5 runs (8 atoms): from 11 s (240 k-points, light settings) to 21 s (240 k-points, spin-polarised, light settings) on 4 vCPUs (AMD EPYC), summing to 85 s.", "r²SCAN relaxation (8 atoms, 240 k-points, 6 steps): 9 s on 16 vCPUs (AMD EPYC).", "r²SCAN single point with band energies (8 atoms, 432 k-points, bands at 280 k-points): 10 s on 16 vCPUs (AMD EPYC).", "r²SCAN single point with density of states (8 atoms, 216 k-points, 1,728-point k-mesh for the density of states): 10 s on 16 vCPUs (AMD EPYC).", "r²SCAN+SOC single point with density of states (8 atoms, 216 k-points, 1,728-point k-mesh for the density of states): 28 s on 16 vCPUs (AMD EPYC).", "Together these used 22 vCPU-minutes."]}}